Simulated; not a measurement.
{"formula": "ScHf2Zr4", "space_group": "R-3m", "property": "relaxed structure and formation energy", "method": {"name": "r²SCAN", "program": "dft", "known_error": "On alloys and other crystals with few anions or none in our tests, it missed measured formation enthalpies by 0.05 eV per atom and volumes by 1.5% on average. Its competing phases and elements may have used any of our builds. Put on one zero, their energies agreed within 0.13 meV per atom in nine of ten, but about one magnetic run in fifty ended in another state."}, "notes": ["A learned potential took the relaxation's first steps, and DFT finished it. No distortion of lower symmetry was looked for, except any that an order of spins or orbitals brings, so the crystal may be unstable against one.", "The values with spin–orbit coupling rest on a further run, with no atom moved. All the others leave it out.", "The hull is built from a list of measured and predicted phases of these elements, in the same method. Most of those were relaxed by a learned potential and then loosely by DFT, which in a few left the potential's cell as it was.", "In our tests the cohesive energies of 22 transition metals missed by 0.4 eV per atom on average, and a compound carries its elements' errors in proportion.", "The states at the Fermi level are averaged over about 0.1 eV.", "A label such as Zr1 counts that element's sites, in the structure's order.", "The formation energy is relative to hcp Sc (ferromagnetic in r²SCAN, unlike the real metal; the moments lower that metal by about 40 meV per Sc atom), hcp Hf and ω-Zr (lower in r²SCAN than its usual form).", "Our list of phases has no other structure of this formula, so none was compared."], "values": {"formation_energy_eV_per_atom": 0.023, "energy_above_hull_meV_per_atom": 49, "cohesive_energy_eV_per_atom": 5.62, "band_gap_eV": 0.0, "states_at_fermi_level_per_eV_per_atom": 0.89, "unenhanced_sommerfeld_coefficient_mJ_per_K2_per_mol_of_atoms": 2.09, "density_g_per_cm3": 7.79, "volume_Å3_per_atom": 23.34, "magnetic_order": "none", "formation_energy_with_spin_orbit_eV_per_atom": 0.021, "band_gap_with_spin_orbit_eV": 0.0, "states_at_fermi_level_with_spin_orbit_per_eV_per_atom": 0.88, "dimensions_of_bonding": 3, "is_polar": false, "nearest_neighbours_Å": {"Hf–Zr": 3.13, "Sc–Sc": 3.23}, "neighbours": {"Sc": "6 Sc at 3.23 Å and 6 Zr at 3.26 Å [cuboctahedron]", "Hf": "6 Zr (3 at 3.13 and 3 at 3.14 Å) and 6 Hf at 3.23 Å [anticuboctahedron]", "Zr1": "3 Hf at 3.13 Å and 9 Zr (6 at 3.23 and 3 at 3.24 Å) [anticuboctahedron]", "Zr2": "3 Hf at 3.14 Å, 6 Zr at 3.23 Å and 3 Sc at 3.26 Å [anticuboctahedron]"}, "lowest_mixture_of_other_formulas": [{"formula": "HfZr2", "space_group": "P6/mmm", "share_of_atoms": 0.857, "formation_energy_eV_per_atom": -0.03, "structure_is_from": "OQMD"}, {"formula": "Sc", "share_of_atoms": 0.143}], "energy_above_that_mixture_meV_per_atom": 49}, "structure": {"cell": {"a": 3.232, "c": 54.198}, "sites": [["Sc", "3a", 0, 0, 0], ["Hf", "6c", 0, 0, 0.0958], ["Zr", "6c", 0, 0, 0.1911], ["Zr", "6c", 0, 0, 0.2841]], "relaxed_in": "r²SCAN", "before_relaxation": {"source": "a calculated one from the Alexandria database", "space_group": "R-3m", "cell": {"a": 3.219, "c": 54.295}, "sites": [["Sc", "3a", 0, 0, 0], ["Hf", "6c", 0, 0, 0.0956], ["Zr", "6c", 0, 0, 0.1912], ["Zr", "6c", 0, 0, 0.2844]]}}, "notes_on_the_results": {"notes": ["No lower state came from starting with parallel or opposed spins."]}, "run_times": {"relaxation_and_ground_state": ["The learned potential PET-MAD, first guess at the structure, which DFT may not use (7 atoms): 9 s on 4 vCPUs (Intel Xeon).", "r²SCAN single point, 17 runs: from 7 s (7 atoms, 242 k-points, light settings) to 39 s (14 atoms, 121 k-points, spin-polarised, light settings) on 4 vCPUs (AMD EPYC), summing to 5.2 min.", "r²SCAN single point, 3 runs (14 atoms, spin-polarised, light settings): from 19 s (200 k-points) to 24 s (196 k-points) on 16 vCPUs (AMD EPYC), summing to 66 s.", "r²SCAN relaxation (7 atoms, 289 k-points, 6 steps): 23 s on 4 vCPUs (AMD EPYC).", "r²SCAN single point with band energies (7 atoms, 361 k-points, bands at 148 k-points): 26 s on 4 vCPUs (AMD EPYC).", "r²SCAN single point with density of states (7 atoms, 169 k-points, 1,352-point k-mesh for the density of states): 18 s on 4 vCPUs (AMD EPYC).", "r²SCAN+SOC single point with density of states (7 atoms, 169 k-points, 1,352-point k-mesh for the density of states): 23 s on 16 vCPUs (AMD EPYC).", "Together these used 50 vCPU-minutes."]}}